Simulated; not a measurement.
{"formula": "Ni3Pd2Pt", "space_group": "P-1", "property": "Bader charges", "method": {"name": "r²SCAN, with Bader's analysis of the density", "program": "our DFT code", "known_error": "In our tests on over 100 crystals, our DFT code's and VASP's mean charges of an element differed by 0.01 e in the median, and by about 0.3 e at most, in perchlorates, where our DFT code's match a calculation with all the electrons."}, "notes": ["Sites are numbered by element in the order of the structure's list, and are given only where an element's atoms differ by 0.05 e or more.", "A Bader charge is not an oxidation state: in a salt it's usually smaller, and in an alloy it also counts how the atoms share the space.", "Our own script averages the atoms' charges, and gives any maximum of the density on a bond between two like atoms of a non-metal or metalloid to those atoms.", "Electrons between the atoms, as in an electride, count as an atom's unless the density has a maximum there.", "The values leave out spin–orbit coupling.", "The remaining notes are on the crystal's structure and ground state.", "r²SCAN can give a metal moments that are too large, or that the real one lacks, and can choose the wrong order."], "values": {"mean_charges_e": {"Ni": 0.29, "Pd": -0.2, "Pt": -0.48}, "charges_of_unlike_sites_e": {"Ni1": 0.27, "Ni2": 0.26, "Ni3": 0.35}, "mean_basin_volumes_Å3": {"Ni": 10.7, "Pd": 14.8, "Pt": 16.7}}, "structure": {"cell": {"a": 4.617, "b": 5.228, "c": 6.491, "alpha": 91.54, "beta": 91.46, "gamma": 91.65}, "sites": [["Ni", "2i", 0.0703, 0.37, 0.3349], ["Ni", "2i", 0.2326, 0.6279, 0.999], ["Ni", "2i", 0.4084, 0.883, 0.6679], ["Pd", "2i", 0.2587, 0.1395, 0.0117], ["Pd", "2i", 0.4194, 0.3947, 0.6752], ["Pt", "2i", 0.0944, 0.8694, 0.3388]], "relaxed_in": "r²SCAN", "starting_structure": "a calculated one from the Alexandria database"}, "ground_state": {"method": "r²SCAN", "program": "our DFT code", "energy_above_hull_meV_per_atom": 47, "magnetic_order": "ferromagnetic"}, "run_times": {"this_property": ["Our DFT code, r²SCAN single point with Bader charges (12 atoms, 560 k-points, spin-polarised): 1.7 min on 16 vCPUs (AMD EPYC)."]}}